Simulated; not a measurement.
{"formula": "WRuAl", "space_group": "Cmcm", "property": "plasma frequency and Fermi velocity", "method": {"name": "r²SCAN", "program": "The DFT code and BoltzTraP2 26.3.1", "known_error": "In our tests on 28 metals, its plasma frequencies missed the measured ones by 13% in the median and were mostly too high, most of all in the magnets Fe and FeSn, at 1.7 and 2.6 times the measured."}, "notes": ["BoltzTraP2 interpolated the bands from 396 irreducible k-points. The sums over the Fermi surface are at 300 K, without spin–orbit coupling. The plasma frequency is Drude's, unscreened. All electrons are taken to have one mean free path λ, which isn't calculated. Correlations that make electrons heavier are left out."], "values": {"plasma_frequency_eV": 4.48, "rms_fermi_velocity_1e5_m_per_s": 5.32, "resistivity_times_mean_free_path_1e-16_ohm_m2": 14.8, "lowest_plasma_frequency_eV": 2.63, "highest_plasma_frequency_eV": 5.79, "resistivity_times_mean_free_path_along_best_axis_1e-16_ohm_m2": 10.9, "resistivity_times_mean_free_path_along_worst_axis_1e-16_ohm_m2": 30.4}, "structure": {"cell": {"a": 3.062, "b": 13.207, "c": 4.245}, "sites": [["W", "4c", 0, 0.2454, 0.25], ["Ru", "4c", 0, 0.5838, 0.25], ["Al", "4c", 0, 0.9217, 0.25]], "relaxed_in": "r²SCAN", "starting_structure": "a calculated one from the Alexandria database"}, "ground_state": {"method": "r²SCAN", "program": "dft", "energy_above_hull_meV_per_atom": 77, "magnetic_order": "none"}, "notes_on_the_results": {"notes": ["The plasma frequency is 5.79 eV along c, 4.44 along a and 2.63 along b, with a root mean square of 4.48. On their own k-mesh, these sums have 0.39 states per eV and atom at the Fermi level.", "The resistivity times λ is 10.9 × 10⁻¹⁶ Ω m² along c, 12.9 along a and 30.4 along b, with a harmonic mean of 14.8."]}, "run_times": {"this_property": ["r²SCAN single point with band energies, 2 runs (6 atoms, 560 k-points): 14 s (bands at 168 k-points) and 14 s (bands at 320 k-points) on 4 vCPUs (AMD EPYC).", "r²SCAN single point with band energies (6 atoms, 560 k-points, bands at 396 k-points): 6 s on 16 vCPUs (AMD EPYC).", "BoltzTraP2, band interpolation and Boltzmann transport, 2 runs (6 atoms): 5 s (4 bands, 168 irreducible k-points) and 6 s (5 bands, 396 irreducible k-points) on 4 vCPUs (Intel Xeon).", "Together these used 4.2 vCPU-minutes."]}}